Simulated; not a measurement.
{"formula": "Ge0.375Sn0.625S", "space_group": "Pnma", "property": "random alloy", "of": {"alloy": "Ge1-xSnxS", "x": 0.625}, "method": {"name": "r²SCAN+rVV10 on a special quasirandom cell of 112 atoms, at 0 K and without the entropy of mixing; the gap is HSE06's without spin–orbit coupling, self-consistent on one k-point, plus what a dense mesh adds in the end members, and with degenerate band edges averaged", "program": "The DFT code, and icet 4.0 for the arrangement", "known_error": "In our tests on 150 semiconductors to which it gave 1 to 4 eV, HSE06 missed the measured gap by 0.3 eV on average, and was up to about 1 eV too narrow in ionic ones; in 15 alloys, mostly of tetrahedral semiconductors, its bowing was 0.2 eV off on average."}, "notes": ["A point with no name holds a band edge of an end member, and in the alloy may lie on a valley's slope.", "The distances are means over each shared site's 3 nearest atoms.", "The formation energy is relative to grey Sn, diamond Ge and orthorhombic S₈.", "Coordinates of k are in the reciprocal axes of the conventional cell."], "values": {"band_gap_eV": 1.4, "band_gap_with_spin_orbit_eV": 1.39, "gap_type": "indirect", "valence_top_at": "near k = (0, 0, 0.46)", "conduction_bottom_at": "near k = (0, 0.32, 0)", "least_direct_gap_eV": 1.78, "gaps_to_the_conduction_edge_at_other_points_eV": {"Γ": 1.59, "near k = (0, 0.38, 0.22)": 1.65, "near k = (0, 0.48, 0.09)": 1.68}, "bowing_at_this_x_eV": 0.23, "end_members_gaps_in_this_structure_eV": {"GeS": 1.7, "SnS": 1.18}, "mixing_energy_meV_per_atom": 6.1, "interaction_parameter_eV_per_shared_site": 0.052, "formation_energy_eV_per_atom": -0.425, "density_g_per_cm3": 4.75, "volume_Å3_per_atom": 23.36, "volume_above_vegards_law_percent": 0.6, "mean_nearest_neighbour_distances_Å": {"Ge–S": 2.44, "Sn–S": 2.64}}, "structure": {"cell": {"a": 10.996, "b": 3.819, "c": 4.449}, "sites": [[{"Ge": 0.375, "Sn": 0.625}, "4c", 0.1211, 0.25, 0.1334], ["S", "4c", 0.3488, 0.25, 1.0093]], "relaxed_in": "r²SCAN+rVV10", "starting_structure": "one between the relaxed GeS and SnS, both begun in the structure of GeS, which is a measured one from the Crystallography Open Database"}, "ground_state": {"method": "r²SCAN+rVV10", "program": "dft", "energy_above_hull_meV_per_atom": 16}, "notes_on_the_results": {"notes": ["The bowing is of the gap from near k = (0, 0, 0.46) to near k = (0, 0.32, 0), which is 1.91 eV in GeS and 1.18 in SnS.", "Among measured and predicted phases the hull is of SnGeS3 (P2_1/c), SnS (Pnma) and Ge, and lies 10 meV per atom below the end members in this structure, from which the mixing energy is taken.", "The structure is the supercell's average, in GeS's symmetry, and the atoms lie up to 0.20 Å from its sites. A learned potential took the relaxation's first steps, and DFT finished it."]}, "run_times": {"this_property": ["r²SCAN+rVV10 single point, 4 runs (8 atoms): from 9 s (60 k-points, spin-polarised) to 15 s (50 k-points, spin-polarised) on 4 vCPUs, summing to 45 s.", "r²SCAN+rVV10 relaxation, 3 runs (8 atoms): from 16 s (60 k-points, 9 steps) to 24 s (240 k-points, 7 steps) on 4 vCPUs, summing to 57 s.", "r²SCAN+rVV10 relaxation, 2 runs: 13 s (8 atoms, 210 k-points, 9 steps) and 3.4 min (112 atoms, 2×2×2 k-mesh, 7 steps) on 16 vCPUs (AMD EPYC).", "r²SCAN+rVV10 single point with band energies, 8 runs (8 atoms): from 5 s (60 k-points, bands at 14 k-points) to 14 s (50 k-points, bands at 91 k-points) on 4 vCPUs, summing to 68 s.", "r²SCAN+rVV10 single point with band energies (112 atoms, 1 k-point, bands at 8 k-points): 81 s on 16 vCPUs (AMD EPYC).", "The learned potential PET-MAD, first guess at the structure, which DFT may not use (8 atoms): 10 s on 4 vCPUs (Intel Xeon).", "The learned potential PET-MAD, relaxations of the shaken end members, with the choice of their supercell (112 atoms): 66 s on 4 vCPUs (AMD EPYC).", "HSE06 single point with band energies, 4 runs (8 atoms, bands at 6 k-points): from 26 s (72 k-points) to 32 s (14 k-points) on 16 vCPUs (AMD EPYC), summing to 1.9 min.", "icet and the learned potential PET-MAD, search for a special quasirandom structure, and its relaxation to start DFT from (112 atoms): 88 s on 4 vCPUs (AMD EPYC).", "r²SCAN+rVV10+SOC single point with band energies, 2 runs (8 atoms, 14 k-points, bands at 6 k-points): 12 to 13 s each on 4 vCPUs (AMD EPYC).", "HSE06 single point with unfolded bands (112 atoms, 1 k-point, bands at 6 k-points): 52 min on 32 vCPUs (AMD EPYC).", "Together these used 30 vCPU-hours.", "Its runs, timed or not, include those on its pure end members."]}}